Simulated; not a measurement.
{"formula": "Ca3GeO", "space_group": "Pnma", "property": "core-level shift in X-ray photoemission", "of": {"line": "Ge 3d", "reference": "germanium, in space group 227"}, "method": {"name": "r²SCAN without spin–orbit coupling, with a core electron taken out of one atom in a supercell of 40 atoms, and the valence electrons relaxed (ΔSCF). Our own script subtracts the reference crystal's result", "program": "VASP 6.6.1, with our DFT code and pydefect 0.10.1 for a charged supercell's images", "known_error": "In our tests on 16 lines of oxides with a gap, 11 shifts were 0.4 to 1.5 eV above the measured ones, by 1.1 on average, and the others, which were Ti's and those of the narrow-gap Bi₂O₂Se, were up to 0.8 below them."}, "notes": ["The hole leaves the supercell charged. The screening part includes a correction of +0.17 eV for its periodic images, with the electrons' permittivity of 12.9 to 13.0 that our DFT code gives in r²SCAN.", "Counted from the valence band's top, as the known error's measurements of such crystals are too, a shift tells as much of that top as of the atom's charge. Counted from the Fermi level, as most spectra are, the line would lie higher by up to that top's real distance from the conduction band. The top is r²SCAN's, whose error differs between kinds of state, so a small shift between two crystals with unlike tops may be the functional's.", "The reference is counted from its valence band's top, so the shift is higher than it would be from its Fermi level, by up to its gap. The reference's hole is corrected for its periodic images, and that is subtracted with it.", "A positive shift is a higher binding energy than the reference's. The initial-state part is from the level's depth in the ground state, and the screening part is positive where the hole is screened less well than in the reference. Satellites, vibrations and surfaces are left out.", "The level's depth is from the crystal's own cell, and the screening part from two runs of the supercell with the same settings, with the hole and without. There the hole's atom is a species of its own, and the others may have softer PAW files.", "The reference was calculated at its measured structure."], "caution": "The crystal's structure or ground state is in some doubt; see the notes after the results.", "structure": {"cell": {"a": 6.649, "b": 9.413, "c": 6.669}, "sites": [["Ca", "4c", 0.002, 0.25, 0.0384], ["Ca", "8d", 0.2353, 0.0195, 0.7353], ["Ge", "4c", 0.4934, 0.25, -0.0011], ["O", "4a", 0, 0, 0]], "relaxed_in": "r²SCAN", "starting_structure": "a measured one from the Crystallography Open Database"}, "values": {"binding_energy_from_the_valence_band_top_eV": 28.14, "binding_energy_shift_eV": -1.22, "initial_state_part_eV": -1.32, "screening_part_eV": 0.1, "counted_from": "the valence band's top", "reference_counted_from": "the valence band's top"}, "ground_state": {"method": "r²SCAN", "program": "our DFT code", "energy_above_hull_meV_per_atom": 0, "magnetic_order": "none"}, "notes_on_the_results": {"notes": ["The remaining notes are on the crystal's structure and ground state.", "In r²SCAN, a gap as narrow as this crystal's is often half the real one, or less."]}, "run_times": {"this_property": ["Our DFT code, r²SCAN DFPT permittivity and Born charges with their ground state (20 atoms, 90 k-points, 648-point k-mesh for the density and further k-points of its own for the field's response): 7.5 min on 16 vCPUs (AMD EPYC).", "pydefect, image-charge correction, 2 runs: 2 to 3 s each on 4 vCPUs (AMD EPYC).", "Our DFT code, r²SCAN DFPT permittivity and Born charges with their ground state (2 atoms, 9×9×9 k-mesh, further k-points of its own for the field's response): 6 s on 4 vCPUs (AMD EPYC).", "Its runs, timed or not, include those on its reference."]}}